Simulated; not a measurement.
{"formula": "SiSe2", "space_group": "I4/mcm", "property": "infrared spectrum", "method": {"name": "r²SCAN+rVV10, from the harmonic vibrations at Γ and the Born charges, with the response to a field in r²SCAN", "program": "dft", "known_error": "In our tests of r²SCAN on 200 measured infrared and Raman lines of 41 crystals, half of the frequencies were within 1.6% and nine in ten within 7%, soft ones worst, but no intensity was compared with a measurement."}, "notes": ["Only a few kinds of bond are examined in naming a mode's motion, so it may also stretch others.", "The lines are at their harmonic, transverse frequencies. Stability away from Γ wasn't calculated. Intensities are areas, averaged over directions and for a mole of the formula as it's written. A relative one has the largest as 100, and is null where symmetry forbids the line. Brackets give the direction of the field that is absorbed. Only the main shares of the kinetic energy are given.", "The remaining notes are on the crystal's structure and ground state.", "The gap in r²SCAN+rVV10 is typically 20 to 30% too narrow, by our tests."], "caution": "Some of these results are doubtful; see the notes after them.", "structure": {"cell": {"a": 7.822, "c": 5.91}, "sites": [["Si", "4b", 0, 0.5, 0.25], ["Se", "8h", 0.1573, 0.6573, 0]], "relaxed_in": "r²SCAN+rVV10", "starting_structure": "a calculated one from the Materials Project"}, "values": {"infrared_active_lines": 3, "strongest_line_cm-1": 382, "its_intensity_km_per_mol": 785, "total_intensity_km_per_mol": 958, "highest_polar_longitudinal_frequency_cm-1": 468, "lines": [{"frequency_cm-1": 18, "symmetry": "A2g", "relative_intensity": null, "raman_active": false, "kinetic_energy": "Se 100%"}, {"frequency_cm-1": 60, "symmetry": "B1g", "relative_intensity": null, "raman_active": true, "kinetic_energy": "Se 100%"}, {"frequency_cm-1": 103, "symmetry": "Eu (⊥ c)", "relative_intensity": 0, "raman_active": false, "kinetic_energy": "Se 93%"}, {"frequency_cm-1": 122, "symmetry": "Eg", "relative_intensity": null, "raman_active": true, "kinetic_energy": "Se 79%, Si 21%"}, {"frequency_cm-1": 206, "symmetry": "B2g", "relative_intensity": null, "raman_active": true, "kinetic_energy": "Se 90%"}, {"frequency_cm-1": 208, "symmetry": "B1u", "relative_intensity": null, "raman_active": false, "kinetic_energy": "Se 100%"}, {"frequency_cm-1": 248, "symmetry": "A1g", "relative_intensity": null, "raman_active": true, "kinetic_energy": "Se 100%"}, {"frequency_cm-1": 345, "symmetry": "Eg", "relative_intensity": null, "raman_active": true, "kinetic_energy": "Si 79%, Se 21%", "motion": "stretches Si–Se"}, {"frequency_cm-1": 382, "symmetry": "A2u (∥ c)", "relative_intensity": 100, "raman_active": false, "kinetic_energy": "Si 85%, Se 15%", "motion": "stretches Si–Se"}, {"frequency_cm-1": 455, "symmetry": "Eu (⊥ c)", "relative_intensity": 22, "raman_active": false, "kinetic_energy": "Si 78%, Se 22%", "motion": "stretches Si–Se"}, {"frequency_cm-1": 503, "symmetry": "B2g", "relative_intensity": null, "raman_active": true, "kinetic_energy": "Si 90%", "motion": "stretches Si–Se"}]}, "ground_state": {"method": "r²SCAN+rVV10", "program": "dft", "energy_above_hull_meV_per_atom": 30, "magnetic_order": "none"}, "notes_on_the_results": {"notes": ["By symmetry, the optical modes are A1g + B1g + 2B2g + 2Eg, seen in Raman spectra alone; A2u + 2Eu, seen in infrared spectra alone; and A2g + B1u, seen in neither.", "The Born charges, as means over directions and each element's atoms, are 2.42 for Si and −1.21 for Se. A line's dipole needn't follow from the mean Born charges, since their principal values run from 1.44 to 4.38 for Si and from −2.19 to −0.44 for Se.", "The lowest vibration at Γ, at 18 cm⁻¹, is too near zero to tell whether the crystal would distort.", "The remaining notes are on the crystal's structure and ground state.", "The crystal lies 30 meV per atom above another structure of this formula, one built by analogy with a form of SiS₂, in space group P2_1/c, whose strongest bonds, judged by their lengths, form layers."]}, "run_times": {"this_property": ["r²SCAN+rVV10 finite-difference Γ-point phonons with their ground state (6 atoms, 96 k-points): 20 s on 16 vCPUs (AMD EPYC).", "r²SCAN DFPT permittivity and Born charges with their ground state (6 atoms, 96 k-points, further k-points of its own for the field's response): 28 s on 4 vCPUs (AMD EPYC).", "Together these used 7.2 vCPU-minutes."]}}